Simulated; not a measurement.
{"formula": "KMgCoCl6", "space_group": "P312", "property": "relaxed structure and formation energy", "method": {"name": "r²SCAN+U+rVV10 (U = 2.3 eV on Co)", "program": "dft", "known_error": "On oxides and halides with a U in our tests, it missed measured formation enthalpies by 0.03 eV per atom and volumes by 2% on average. Its competing phases and elements may have used any of our builds. Put on one zero, their energies agreed within 0.13 meV per atom in nine of ten, but about one magnetic run in fifty ended in another state."}, "notes": ["A learned potential took the relaxation's first steps, and DFT finished it. No distortion of lower symmetry was looked for, except any that an order of spins or orbitals brings, so the crystal may be unstable against one.", "The hull is built from a list of measured and predicted phases of these elements, in the same method. Most of those were relaxed by a learned potential and then loosely by DFT, which in a few left the potential's cell as it was.", "The energies of the metals with a U, and of O₂, F₂ and Cl₂, each have a shift that is fitted to measured formation enthalpies.", "The formation energy is relative to bcc K, hcp Mg, Co's fitted energy and Cl₂'s fitted energy.", "Our list of phases has no other structure of this formula, so none was compared.", "In a compound of low-spin Fe, Co or Ni without moments, the gap in r²SCAN+U+rVV10 can be too wide as well as too narrow."], "structure": {"cell": {"a": 6.167, "c": 6.824}, "sites": [["K", "1a", 0, 0, 0], ["Mg", "1d", "1/3", "2/3", 0.5], ["Co", "1f", "2/3", "1/3", 0.5], ["Cl", "6l", 0.378, 0.0259, 0.6939]], "relaxed_in": "r²SCAN+U+rVV10 (U = 2.3 eV on Co)", "before_relaxation": {"source": "a calculated one from the Alexandria database", "space_group": "P312", "cell": {"a": 6.26, "c": 7.026}, "sites": [["K", "1a", 0, 0, 0], ["Mg", "1d", "1/3", "2/3", 0.5], ["Co", "1f", "2/3", "1/3", 0.5], ["Cl", "6l", 0.3825, 0.0279, 0.6889]]}}, "values": {"formation_energy_eV_per_atom": -1.517, "energy_above_hull_meV_per_atom": 80, "band_gap_eV": 2.49, "gap_is_direct": false, "least_direct_gap_eV": 2.53, "density_g_per_cm3": 2.48, "volume_Å3_per_atom": 24.97, "magnetic_order": "none", "dimensions_of_bonding": 3, "is_polar": false, "nearest_neighbours_Å": {"Co–Cl": 2.27, "Mg–Cl": 2.47, "K–Cl": 3.07}, "neighbours": {"K": "6 Cl at 3.07 Å [KCl₆ octahedron, angles 79 to 105°]", "Mg": "6 Cl at 2.47 Å [MgCl₆ octahedron, angles 78 to 94°]", "Co": "6 Cl at 2.27 Å [CoCl₆ octahedron, angles 87 to 94°]", "Cl": "1 Co at 2.27 Å, 1 Mg at 2.47 Å and 1 K at 3.07 Å"}, "shortest_distances_of_other_pairs_Å": {"Mg–Co": 3.56}, "lowest_mixture_of_other_formulas": [{"formula": "CoCl2", "space_group": "R-3m", "share_of_atoms": 0.333, "formation_energy_eV_per_atom": -1.06, "structure_is_from": "the Materials Project"}, {"formula": "KMgCl3", "space_group": "Pnma", "share_of_atoms": 0.278, "formation_energy_eV_per_atom": -2.224, "structure_is_from": "Alexandria"}, {"formula": "KCl3", "space_group": "Pnma", "share_of_atoms": 0.222, "formation_energy_eV_per_atom": -1.197, "structure_is_from": "our own calculations"}, {"formula": "MgCl2", "space_group": "R-3m", "share_of_atoms": 0.167, "formation_energy_eV_per_atom": -2.155, "structure_is_from": "the Materials Project"}], "energy_above_that_mixture_meV_per_atom": 80}, "notes_on_the_results": {"notes": ["Through its 6 Cl, Mg shares edges with 3 Co. Through its 6 Cl, Co shares edges with 3 Mg. That count leaves out K.", "This is the lowest state found from five collinear starts. With the two compared states relaxed and with the full k-points, this state lies 2.0 meV per Co below parallel spins.", "Occupations of the d shells' natural orbitals, out of 1 for each spin, with U = 2.3 eV on Co: Co, 0.99 × 3, 0.37 × 2 in both spins.", "A run that starts from free atoms' orbitals, with high parallel spins, ends instead in another insulating state with moments of 2.9 μB. That lies 58 meV per atom above the lowest state that a search of the orbitals finds, with both on a starting guess that a learned potential had relaxed and DFT hadn't.", "The band gap is indirect, from a point near k = (0.34, 0.32, 0.05) to a point near k = (0.64, −0.32, 0.29). The least direct gap lies at a point near k = (0.65, −0.31, 0.09). Here k is in the reciprocal axes of the conventional cell."]}, "run_times": {"relaxation_and_ground_state": ["The learned potential PET-OMat, first guess at the structure, which DFT may not use (9 atoms): 9 s on 4 vCPUs (AMD EPYC).", "r²SCAN+U+rVV10 single point, 6 runs (9 atoms): from 11 s (32 k-points, light settings) to 65 s (4×4×4 k-mesh, spin-polarised) on 4 vCPUs (Intel Xeon), summing to 3.6 min.", "r²SCAN+U+rVV10 single point, 5 runs (spin-polarised, light settings): from 13 s (9 atoms, 84 k-points) to 55 s (18 atoms, 42 k-points) on 16 vCPUs (Intel Xeon), summing to 2.2 min.", "r²SCAN+U+rVV10 search for the lowest filling of the orbitals, 2 runs (9 atoms, 12 k-points, spin-polarised, light settings): 3.8 min each on 4 vCPUs (Intel Xeon).", "r²SCAN+U+rVV10 relaxation, 7 runs: from 13 s (9 atoms, 180 k-points, 4 steps) to 93 s (9 atoms, 4×4×4 k-mesh, spin-polarised, 6 steps) on 16 vCPUs (Intel Xeon), summing to 4.3 min.", "r²SCAN+U+rVV10 single point with band energies, 3 runs (9 atoms, 180 k-points): from 10 s (bands at 48 k-points) to 17 s (bands at 102 k-points) on 16 vCPUs (Intel Xeon), summing to 39 s.", "Together these used 2.7 vCPU-hours."]}}